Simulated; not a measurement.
{"formula": "TlAgHfSe3", "space_group": "P2_1/m", "property": "electric field gradients and quadrupole couplings", "method": {"name": "r²SCAN+rVV10", "program": "dft", "known_error": "In our tests on 74 crystals, 83 quadrupole couplings of various elements lay typically 10% from the measured ones, and within 25% four times in five, though small ones can be far off."}, "notes": ["The gradients are for atoms at rest. Vzz is the tensor's principal value of largest size. A coupling is the size of eQVzz/h, for the isotope's tabulated quadrupole moment Q (Stone, IAEA, INDC(NDS)-0833, 2021). A site's number counts its element's sites in the structure's order.", "Spin–orbit coupling is left out, which can move the gradients at and beside Tl and Hf. In our tests it moved some heavy elements' by next to nothing, and Bi's in Bi₂Se₃ by over half.", "We haven't compared a gradient at Tl with measurement, so the known error doesn't cover it.", "The remaining notes are on the crystal's structure and ground state.", "r²SCAN+rVV10 puts Cu's and Ag's filled d levels too high, so such a compound's gap is typically 0.6 to 1.1 eV too narrow, and can close."], "caution": "Some of these results are doubtful; see the notes after them.", "structure": {"cell": {"a": 8.046, "b": 3.897, "c": 10.108, "beta": 108.95}, "sites": [["Tl", "2e", 0.2354, 0.25, 0.1969], ["Ag", "2e", 0.4385, 0.25, 0.8936], ["Hf", "2e", 0.8082, 0.25, 0.3421], ["Se", "2e", 0.4077, 0.25, 0.6301], ["Se", "2e", 0.7793, 0.25, 0.075], ["Se", "2e", 0.9455, 0.25, 0.6273]], "relaxed_in": "r²SCAN+rVV10", "starting_structure": "a calculated one from the Open Quantum Materials Database"}, "values": {"sites": {"Tl": {"Vzz_1e21_V_per_m2": -4.73, "asymmetry": 0.72}, "Ag": {"Vzz_1e21_V_per_m2": -1.59, "asymmetry": 0.7}, "Hf": {"Vzz_1e21_V_per_m2": -9.33, "asymmetry": 0.65, "Vzz_axis": "at 24° to its shortest bond (to Se)", "isotope": "177Hf", "quadrupole_coupling_size_MHz": 760, "highest_NQR_line_MHz": 156}, "Se1": {"Vzz_1e21_V_per_m2": 11.3, "asymmetry": 0.31}, "Se2": {"Vzz_1e21_V_per_m2": 14.4, "asymmetry": 0.03}, "Se3": {"Vzz_1e21_V_per_m2": -2.44, "asymmetry": 0.92}}}, "ground_state": {"method": "r²SCAN+rVV10", "program": "dft", "energy_above_hull_meV_per_atom": 0, "magnetic_order": "none"}, "notes_on_the_results": {"notes": ["Where the asymmetry is near 1, Vzz's sign and axis say little."]}, "run_times": {"this_property": ["r²SCAN+rVV10 single point with electric field gradients (12 atoms, 120 k-points): 14 s on 16 vCPUs (Intel Xeon)."]}}